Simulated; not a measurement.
{"material": "amorphous Sc₁O₁.₂₉N₀.₁₄ on 4H-SiC", "family": "amorphous insulators on GaN and silicon carbide", "design": {"channel": "4H-SiC", "host": "Sc", "guest": null, "share": 0.4, "nitrogen": 0.1}, "what": "one cell of amorphous Sc₁O₁.₂₉N₀.₁₄", "formula": "Sc44N6O57", "method": "Quenched from the melt with the learned potential PET-MAD, which also gave the vibrations, and relaxed with its cell in r²SCAN (our DFT code). The gap with vibrations is from one snapshot, so its difference from the gap at rest is noisy. A gap is at Γ. It passes over one filled level for every 20 anions, and up to as many empty ones that are spread over fewer than ten atoms. Our DFT code is version 0.2.0, and VASP is version 6.6.1, in our patched build r10. PET-MAD gives forces in two ways, as the gradient of its energy and by a quicker direct prediction, which needn't agree with it. This cell was quenched with the gradient, and the glasses in the method's own check against measurements with the direct forces. The optical permittivity is from r²SCAN in VASP.", "check_against_measurements": {"summary": "Barriers for holes were compared with 18 photoemission values from three groups, mostly of simple oxides on GaN. A change of insulator within one group's values was 0.63 eV off, against 1.03 eV for predicting no change, but among the metal oxides alone it was hardly better than predicting no change. Barriers for electrons failed the same check (1.6 eV off, no better than no change), and oxynitrides, the interface's own dipole and the other properties are unchecked.", "properties": {"barrier for holes": {"bar": "missed, with an error in a change of 0.63 eV, where 0.5 was allowed and predicting no change gives 1.03", "least_change_taken_as_resolved": "0.65 eV"}}, "failed": {"barrier for electrons": "an error in a change of 1.63 eV, against a bar of 0.50 and 1.60 for predicting no change"}}, "known_limit": "Against 12 measured cases on GaN and SiC, ten of this method's conduction edges were within about 0.8 eV, as often high as low. MgO's was about 3 eV too low, and that of an oxide of Al and Ti 1.5 eV too high. So a change in the barrier for electrons between insulators was no better than predicting none.", "caveats": ["By our own rule, a cell is partly crystallised if its cations' strongest Bragg peak is over half a perfect crystal's. Glassy ones have 0.15 to 0.4 of it, and some lie between.", "The hybrid's gaps of these glasses can miss those of real films by about 2 eV either way. Silica's is 9.9 eV against a measured 8.9 (Afanas'ev and Stesmans, 2000), and MgO's barriers on GaN are 2.3 eV for holes and 0.1 for electrons, against a measured 1.2 and 2.8 (Supardan and colleagues, 2019)."], "quench_ps": 14.1, "partly_crystallised": false, "density_g_cm3": 3.632, "optical_permittivity_zz": 4.436, "gap_ev": {"r2scan": 3.699, "hse06": 4.701, "dielectric_dependent_pbe0": 5.243, "dielectric_dependent_pbe0_with_vibrations": 4.747}, "cations": {"Sc": {"anions_around": 5.659, "median_bond_angstrom": 2.111}}, "largest_force_left_ev_angstrom": 0.045, "structure_from_learned_potential": {"lattice_angstrom": [[11.09, 0.0, 0.0], [0.0, 11.09, 0.0], [0.0, 0.0, 11.09]], "sites_fractional": [["Sc", 0.9926, 0.9775, 0.7003], ["O", 0.8447, 0.9687, 0.939], ["O", 0.5835, 0.8418, 0.9402], ["Sc", 0.5759, 0.3396, 0.3678], ["Sc", 0.4347, 0.893, 0.0709], ["O", 0.2327, 0.2791, 0.5548], ["O", 0.0429, 0.0862, 0.8299], ["Sc", 0.7053, 0.9784, 0.0711], ["O", 0.6042, 0.4647, 0.2411], ["O", 0.3362, 0.709, 0.8604], ["O", 0.5894, 0.5819, 0.8967], ["O", 0.1851, 0.2833, 0.2106], ["O", 0.7717, 0.5763, 0.1227], ["O", 0.5033, 0.0533, 0.5577], ["Sc", 0.1675, 0.1029, 0.2328], ["Sc", 0.5003, 0.2091, 0.0807], ["Sc", 0.2797, 0.8872, 0.7784], ["O", 0.3035, 0.974, 0.1796], ["Sc", 0.8075, 0.7677, 0.5617], ["Sc", 0.4654, 0.8672, 0.538], ["O", 0.2533, 0.7365, 0.1514], ["Sc", 0.1262, 0.7573, 0.5469], ["Sc", 0.8105, 0.1666, 0.2851], ["Sc", 0.6727, 0.708, 0.035], ["O", 0.9424, 0.3582, 0.457], ["O", 0.6139, 0.3215, 0.9854], ["O", 0.7044, 0.4316, 0.466], ["Sc", 0.7752, 0.3887, 0.0521], ["N", 0.8138, 0.9271, 0.6612], ["O", 0.0039, 0.1531, 0.3084], ["O", 0.2784, 0.9345, 0.9524], ["O", 0.6518, 0.6734, 0.6676], ["Sc", 0.4747, 0.0766, 0.3141], ["Sc", 0.0119, 0.3403, 0.2914], ["O", 0.6361, 0.0674, 0.8436], ["Sc", 0.6012, 0.5763, 0.5151], ["O", 0.3613, 0.4515, 0.7642], ["N", 0.5366, 0.0376, 0.1306], ["O", 0.3532, 0.2322, 0.9871], ["Sc", 0.9387, 0.1136, 0.9801], ["Sc", 0.619, 0.7855, 0.3165], ["O", 0.4069, 0.6682, 0.6192], ["Sc", 0.488, 0.4259, 0.8935], ["Sc", 0.7599, 0.5799, 0.79], ["Sc", 0.2788, 0.8552, 0.3209], ["Sc", 0.2265, 0.6369, 0.9991], ["O", 0.4918, 0.6549, 0.3877], ["Sc", 0.7902, 0.5148, 0.3009], ["N", 0.2955, 0.0764, 0.7373], ["O", 0.126, 0.5143, 0.0921], ["Sc", 0.7042, 0.0389, 0.5344], ["Sc", 0.1496, 0.8894, 0.0846], ["Sc", 0.4648, 0.5628, 0.1926], ["O", 0.0651, 0.0471, 0.5508], ["Sc", 0.2397, 0.3626, 0.0594], ["O", 0.2947, 0.1235, 0.378], ["O", 0.8948, 0.6459, 0.683], ["O", 0.459, 0.8955, 0.3482], ["O", 0.9712, 0.5716, 0.2616], ["O", 0.7325, 0.6608, 0.4094], ["O", 0.7517, 0.1906, 0.6349], ["O", 0.3739, 0.4954, 0.0278], ["O", 0.7232, 0.4129, 0.7378], ["O", 0.6432, 0.8605, 0.4888], ["N", 0.8401, 0.3458, 0.2178], ["O", 0.4459, 0.2588, 0.2489], ["O", 0.7267, 0.8309, 0.1691], ["O", 0.1486, 0.4354, 0.3834], ["O", 0.5155, 0.7297, 0.1463], ["Sc", 0.4831, 0.0746, 0.7383], ["O", 0.1057, 0.9219, 0.2753], ["Sc", 0.0015, 0.388, 0.8606], ["Sc", 0.7316, 0.9049, 0.8218], ["Sc", 0.9496, 0.6079, 0.0828], ["O", 0.099, 0.0657, 0.0634], ["O", 0.9793, 0.369, 0.6897], ["Sc", 0.3416, 0.5763, 0.4621], ["Sc", 0.2097, 0.1252, 0.9009], ["O", 0.2725, 0.8931, 0.5169], ["O", 0.057, 0.7439, 0.0073], ["O", 0.6359, 0.1655, 0.3692], ["O", 0.8556, 0.2694, 0.9213], ["O", 0.1282, 0.2923, 0.9394], ["O", 0.5133, 0.2635, 0.7591], ["O", 0.4655, 0.8835, 0.7259], ["Sc", 0.3902, 0.3262, 0.6413], ["Sc", 0.1552, 0.582, 0.2672], ["O", 0.89, 0.5055, 0.9398], ["O", 0.9718, 0.8095, 0.4828], ["Sc", 0.9856, 0.9767, 0.4039], ["N", 0.1097, 0.8183, 0.727], ["Sc", 0.2611, 0.595, 0.7349], ["O", 0.1209, 0.5653, 0.8476], ["Sc", 0.9957, 0.7063, 0.8232], ["Sc", 0.5074, 0.7158, 0.7865], ["Sc", 0.6965, 0.2395, 0.8077], ["Sc", 0.0917, 0.4018, 0.5542], ["N", 0.4426, 0.4099, 0.4859], ["O", 0.8174, 0.0192, 0.3965], ["O", 0.8107, 0.1081, 0.1225], ["O", 0.2165, 0.6981, 0.3915], ["Sc", 0.8187, 0.3493, 0.5915], ["O", 0.3256, 0.5007, 0.2792], ["O", 0.1732, 0.5706, 0.5826], ["Sc", 0.2393, 0.0837, 0.5555], ["Sc", 0.2987, 0.3212, 0.3624], ["O", 0.8045, 0.7303, 0.8981]]}, "structure_after_r2scan": {"lattice_angstrom": [[10.995, 0.011, -0.12], [0.011, 11.107, -0.097], [-0.12, -0.097, 11.136]], "sites_fractional": [["Sc", 0.9952, 0.9805, 0.6981], ["O", 0.8484, 0.9615, 0.942], ["O", 0.5856, 0.8408, 0.942], ["Sc", 0.577, 0.3388, 0.3658], ["Sc", 0.4308, 0.8879, 0.0716], ["O", 0.2366, 0.2806, 0.5574], ["O", 0.0404, 0.0904, 0.8314], ["Sc", 0.7044, 0.9719, 0.0705], ["O", 0.6002, 0.4695, 0.2461], ["O", 0.3374, 0.712, 0.8612], ["O", 0.5891, 0.5811, 0.8946], ["O", 0.178, 0.2829, 0.2122], ["O", 0.7689, 0.5705, 0.1199], ["O", 0.5037, 0.0523, 0.5646], ["Sc", 0.1647, 0.103, 0.2346], ["Sc", 0.5075, 0.2085, 0.079], ["Sc", 0.2812, 0.8879, 0.7824], ["O", 0.3064, 0.9813, 0.1854], ["Sc", 0.8086, 0.7658, 0.5628], ["Sc", 0.4653, 0.8689, 0.5393], ["O", 0.2664, 0.7481, 0.1443], ["Sc", 0.1287, 0.7612, 0.5438], ["Sc", 0.8044, 0.1621, 0.2844], ["Sc", 0.6707, 0.704, 0.0356], ["O", 0.944, 0.3534, 0.4596], ["O", 0.6166, 0.323, 0.9846], ["O", 0.7062, 0.4321, 0.4666], ["Sc", 0.7789, 0.3866, 0.0503], ["N", 0.8159, 0.9257, 0.6643], ["O", 0.9988, 0.1486, 0.3079], ["O", 0.2791, 0.9385, 0.9551], ["O", 0.6504, 0.6714, 0.6673], ["Sc", 0.4657, 0.0752, 0.3032], ["Sc", 0.0065, 0.3358, 0.2951], ["O", 0.6408, 0.0671, 0.8456], ["Sc", 0.6, 0.5767, 0.5109], ["O", 0.3646, 0.4553, 0.7607], ["N", 0.5358, 0.0346, 0.1272], ["O", 0.3595, 0.24, 0.9857], ["Sc", 0.9364, 0.1107, 0.9818], ["Sc", 0.6197, 0.7886, 0.3165], ["O", 0.403, 0.6711, 0.6182], ["Sc", 0.4851, 0.4255, 0.8976], ["Sc", 0.7596, 0.5784, 0.7912], ["Sc", 0.2804, 0.8532, 0.3176], ["Sc", 0.2291, 0.6369, 0.9986], ["O", 0.4846, 0.6579, 0.3857], ["Sc", 0.7862, 0.5152, 0.2988], ["N", 0.2934, 0.0741, 0.7399], ["O", 0.1258, 0.5187, 0.0903], ["Sc", 0.7024, 0.0381, 0.5345], ["Sc", 0.1491, 0.891, 0.0827], ["Sc", 0.4609, 0.5681, 0.1995], ["O", 0.0654, 0.0453, 0.5476], ["Sc", 0.245, 0.3655, 0.0691], ["O", 0.2942, 0.1283, 0.3796], ["O", 0.8929, 0.6447, 0.6842], ["O", 0.4615, 0.8974, 0.3484], ["O", 0.9667, 0.5644, 0.2579], ["O", 0.7298, 0.6611, 0.408], ["O", 0.7547, 0.1887, 0.6351], ["O", 0.3736, 0.501, 0.0282], ["O", 0.7276, 0.4102, 0.7387], ["O", 0.6434, 0.8588, 0.4928], ["N", 0.8319, 0.3415, 0.2216], ["O", 0.4434, 0.2601, 0.2432], ["O", 0.7309, 0.8282, 0.1713], ["O", 0.1484, 0.4355, 0.387], ["O", 0.5196, 0.7294, 0.1476], ["Sc", 0.4834, 0.0741, 0.7424], ["O", 0.1058, 0.9206, 0.2706], ["Sc", 0.0039, 0.3866, 0.862], ["Sc", 0.7325, 0.9024, 0.8227], ["Sc", 0.9468, 0.6116, 0.0794], ["O", 0.1003, 0.0678, 0.0632], ["O", 0.9831, 0.3701, 0.6904], ["Sc", 0.3373, 0.5775, 0.4624], ["Sc", 0.2098, 0.1281, 0.904], ["O", 0.2732, 0.8939, 0.5114], ["O", 0.0585, 0.745, 0.0072], ["O", 0.6306, 0.1634, 0.3694], ["O", 0.8594, 0.2685, 0.9219], ["O", 0.1341, 0.2968, 0.9436], ["O", 0.5151, 0.2626, 0.7595], ["O", 0.4676, 0.8835, 0.7279], ["Sc", 0.397, 0.3294, 0.639], ["Sc", 0.1492, 0.5742, 0.2687], ["O", 0.8917, 0.5036, 0.9407], ["O", 0.9702, 0.8089, 0.4803], ["Sc", 0.9836, 0.9738, 0.3992], ["N", 0.1111, 0.8201, 0.7254], ["Sc", 0.2605, 0.5971, 0.7343], ["O", 0.1221, 0.5683, 0.8459], ["Sc", 0.9972, 0.7094, 0.8219], ["Sc", 0.5071, 0.715, 0.7852], ["Sc", 0.6999, 0.2389, 0.8065], ["Sc", 0.0935, 0.4023, 0.5564], ["N", 0.444, 0.414, 0.483], ["O", 0.8134, 0.0158, 0.3957], ["O", 0.8055, 0.1085, 0.1195], ["O", 0.2137, 0.6977, 0.3856], ["Sc", 0.8203, 0.3476, 0.5926], ["O", 0.3194, 0.4948, 0.2723], ["O", 0.172, 0.5747, 0.5801], ["Sc", 0.2406, 0.0844, 0.556], ["Sc", 0.2981, 0.3212, 0.3627], ["O", 0.8072, 0.7255, 0.9032]]}, "run_times": ["r²SCAN and HSE06 on the channel's crystal in our DFT code (8 atoms): 8 s on 16 vCPUs (Intel Xeon).", "melt and quench of the insulator on the channel with PET-MAD, 10 runs (279 atoms): 700 to 2,378 s each on 16 vCPUs (AMD EPYC, Intel Xeon).", "r²SCAN relaxation of the stack in our DFT code, 10 runs (375 atoms): 166 to 859 s each on 16 vCPUs (AMD EPYC, Intel Xeon).", "melt, quench and vibrations of the glass with PET-MAD, on its energy's gradient, 6 runs (107 atoms): 2,991 to 4,789 s each on 4 vCPUs (AMD EPYC).", "r²SCAN relaxation of the glass in our DFT code, 6 runs (107 atoms): 149 to 299 s each on 16 vCPUs (AMD EPYC, Intel Xeon).", "levels of the glass in our DFT code, once with HSE06 and twice with dielectric-dependent PBE0, 6 runs (107 atoms): 268 to 497 s each on 16 vCPUs (AMD EPYC, Intel Xeon)."]}